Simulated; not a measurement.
{"formula": "HfTiW", "space_group": "Imma", "property": "plasma frequency and Fermi velocity", "method": {"name": "r²SCAN", "program": "The DFT code and BoltzTraP2 26.3.1", "known_error": "In our tests on 28 metals, its plasma frequencies missed the measured ones by 13% in the median and were mostly too high, most of all in the magnets Fe and FeSn, at 1.7 and 2.6 times the measured."}, "notes": ["BoltzTraP2 interpolated the bands from 749 irreducible k-points. The sums over the Fermi surface are at 300 K, without spin–orbit coupling. The plasma frequency is Drude's, unscreened. All electrons are taken to have one mean free path λ, which isn't calculated. Correlations that make electrons heavier are left out."], "values": {"plasma_frequency_eV": 3.3, "rms_fermi_velocity_1e5_m_per_s": 2.22, "resistivity_times_mean_free_path_1e-16_ohm_m2": 10.9, "lowest_plasma_frequency_eV": 2.96, "highest_plasma_frequency_eV": 3.86, "resistivity_times_mean_free_path_along_best_axis_1e-16_ohm_m2": 8.21, "resistivity_times_mean_free_path_along_worst_axis_1e-16_ohm_m2": 13.1}, "structure": {"cell": {"a": 5.212, "b": 5.587, "c": 7.521}, "sites": [["Hf", "4e", 0, 0.25, 0.6244], ["Ti", "4a", 0, 0, 0], ["W", "4c", 0.25, 0.25, 0.25]], "relaxed_in": "r²SCAN", "starting_structure": "a calculated one from the Alexandria database"}, "ground_state": {"method": "r²SCAN", "program": "dft", "energy_above_hull_meV_per_atom": 115, "magnetic_order": "none"}, "notes_on_the_results": {"notes": ["The plasma frequency is 3.86 eV along a, 3.01 along c and 2.96 along b, with a root mean square of 3.30. On their own k-mesh, these sums have 1.54 states per eV and atom at the Fermi level.", "The resistivity times λ is 8.21 × 10⁻¹⁶ Ω m² along a, 12.9 along c and 13.1 along b, with a harmonic mean of 10.9."]}, "run_times": {"this_property": ["r²SCAN single point with band energies (6 atoms, 400 k-points, bands at 125 k-points): 25 s on 4 vCPUs (Intel Xeon).", "r²SCAN single point with band energies, 4 runs (6 atoms, 400 k-points): from 9 s (bands at 320 k-points) to 13 s (bands at 308 k-points) on 16 vCPUs (AMD EPYC), summing to 41 s.", "BoltzTraP2, band interpolation and Boltzmann transport, 3 runs (6 atoms, 6 bands): from 4 s (125 irreducible k-points) to 7 s (749 irreducible k-points) on 4 vCPUs (Intel Xeon), summing to 16 s.", "Together these used 14 vCPU-minutes."]}}